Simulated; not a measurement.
{"property": "core-level binding energies and their shifts (XPS)", "surface": "bare rutile TiO₂(110)", "species": "What this step leaves on the surface.", "step": "Dissociative adsorption, on bare rutile TiO₂(110): HfCl₄ dissociates at its bond to Cl", "equation": "HfCl₄ → HfCl₃* + Cl*", "notation": "A star marks what is bound to the surface.", "molecules": ["HfCl₄, hafnium tetrachloride"], "structure_from": "r²SCAN+rVV10 in our DFT code relaxed it, after a search with a learned potential. In that functional the step's energy is -3.15 eV, where a negative one is downhill. That doesn't show that the step occurs, and the product may have lower forms.", "series": ["Core levels after a step on several surfaces: HfCl₄ dissociates at its bond to Cl, changing the surface", "Core levels after a step on bare rutile TiO₂(110): MCl₄ dissociates at its bond to Cl, changing the central atom M", "Core levels after a step on bare rutile TiO₂(110): HfL₄ dissociates at its bond to L, changing the ligand L"], "slab": "The slab was cut from the bulk crystal, with 3 trilayers, of which the lowest is held. Its back has split water, which stands in for the crystal below. Here its cell has 78 O, 36 Ti, 12 H, Hf and 4 Cl in all, on 1.15 nm², which makes 0.87 of the added species per nm². Binding on this face swings with the number of layers. On the bare slab, split water is bound about 0.1 eV (8%) more strongly than the mean for six and seven layers, and NH₃ within 2% of it. The slab's highest filled level lies in its lower half, about 0.3 eV inside the upper half's gap.", "definition": "A binding energy is the energy that takes one electron out of that atom's core shell, with the other electrons relaxed and the nuclei held, as in the main line of an X-ray photoelectron spectrum (XPS). It counts from the clean face's vacuum level, with the substrate's own lines held where they are on the clean face, as spectra are aligned in practice. A measured spectrum counts from the sample's Fermi level, and so lies several eV lower, so it's the distances between the lines here, the substrate's included, that compare with one. A shift is this line less the other, so that a positive one is a higher binding energy. Its initial-state part is the change in the depth of the shell's Kohn–Sham level without a hole, and its final-state part is the rest, which is negative where the hole is better screened. Satellites, multiplets and vibrations are left out.", "method": "Plane-wave PAW DFT in VASP 6.6.1, in r²SCAN, HSE06 and PBEsol, all on that one structure, with a cutoff of 450 eV, real-space projectors, Gaussian smearing of 0.05 eV, a shifted 2×2 mesh, and the Coulomb kernel cut off across the vacuum. The PAW files are O, Ti_sv, H, Hf_sv_GW and Cl_GW. Each energy is the difference of two self-consistent total energies, with and without the hole (ΔSCF). The hole is spherical and has no spin, and the rest of the core is frozen. The runs have no spin. The electron leaves the slab. Our own classical correction turns the thin slab, with a hole in every cell, into a thick solid with one hole. It treats the hole as a charge in a layered dielectric (after Komsa and Pasquarello, Phys. Rev. Lett. 110, 095505, 2013), whose permittivity is the slab's own answer to a field in r²SCAN. With a hole the bands' fillings are held, with few or no empty bands, so VASP's warnings of too few bands and of their order are expected. The energy is minimised until a step gains under 3 meV, or for at most 16 steps (twice, if those still gain over 30), in PBEsol from the ground state's orbitals, and then in each other functional from the last one's. That aims at the state which grows out of the ground state, though where the hole pulls an empty level down, electrons can drift into it. HSE06 took one point of that mesh, plus r²SCAN's change from there to the whole mesh. Charges are Bader's, from critic2, and count the hole's own. They're only a rough guide to a shift, since a hole makes its atom's basin swell, and the border between two atoms of one element moves easily. So a species' gain of Bader electrons overstates what the hole draws from the slab, most of all where its atom is bonded to the surface. A bond here is a distance within about 0.4 Å of the sum of two covalent radii.", "scale": "The calculation gives only differences, so each functional is made to match one measured line of each element, which no shift depends on: Hf 4f7/2 at 14.2 eV from the Fermi level in hafnium (as given by the X-Ray Data Booklet), with HSE06 made to match r²SCAN on HfCl4 gas instead; Cl 2p3/2 at 207.39 eV in HCl gas (as given by Beach, 1985); Ti 2p3/2 at 453.8 eV from the Fermi level in titanium (as given by the X-Ray Data Booklet), with HSE06 made to match r²SCAN on TiCl4 gas instead; O 1s at 539.9 eV in H2O gas (as given by Ozaki et al., 2016). ", "known_errors": "Our lab check was on OH, water and small molecules on oxides, half of them on TiO₂. r²SCAN missed 14 measured shifts between two lines of one element in one sample by 0.30 eV on average, or 11% of their mean size (HSE06 by 0.31 eV and PBEsol by 0.29 eV), and by 1.1 at most, and had the right sign in 14 of the 14 of 0.2 eV or more. It missed 4 distances between lines of unlike elements by 0.34 eV on average, or 0.16% (HSE06 by 0.26 eV and PBEsol by 0.53 eV), and by 0.5 at most. That met our own marks. It had no case like this one, with such a species on this sort of substrate, so these values' errors may be larger. A transition metal's own line in a compound is less sure: r²SCAN missed 6 measured shifts of Ti, Cr, Fe and Co between gases by 0.45 eV on average, or 18% (HSE06 by 0.30 eV). The scale of Hf and Ti is set in a metallic crystal, and carries over to other materials less well. On such scales r²SCAN's binding energies of gases were off from measurements by -0.1 to +0.1 eV for Sn, -1.2 to -0.3 eV for Ti, -1.1 to -0.3 eV for Cr, +0.3 to +0.4 eV for Fe and +0.2 to +0.9 eV for Co (at most 0.3%), and no other element was tested. A distance between such a line and another element's has that error too, and shifts between like compounds should be surer. On the molecules by which we chose the PAW files, r²SCAN's shifts differed on average from those of all-electron PySCF, whose whole core relaxes, by 0.04 eV for Hf (2%; 3 molecules; 0.25 eV in the final-state part alone), 0.09 eV for Cl (3%; 7 molecules; 0.03 eV in the final-state part alone), 0.09 eV for Ti (3%; 3 molecules; 0.10 eV in the final-state part alone) and 0.03 eV for O (2%; 8 molecules; 0.05 eV in the final-state part alone). In tests on a few insulators and semiconductors, a line moved by 0.03 eV on average and 0.16 at most with the holes twice as far apart, at the same coverage (21 holes, in PBEsol); by 0.03 eV on average and 0.10 at most with a thicker slab (9 holes, in PBEsol); by 0.01 eV on average and 0.08 at most with a finer k-mesh (15 holes, in PBEsol); by 0.03 eV on average and 0.13 at most with a cutoff of 600 eV and exact projectors (9 holes, in r²SCAN). Between our thin slabs of one compound, the distance of the substrate's own lines from each other varies by up to about 0.4 eV (0.7 in SrTiO₃). No shift of a surface species from a free molecule was checked against measurements, and such a one also has the error of the face's vacuum level. The lines are for this coverage, and include the field of the species in the other cells. In three PBEsol tests outside metals, a quarter of the coverage moved a line by 0.14 to 0.37 eV, or 14 to 27% of the species' change to the vacuum level. A line also depends on its structure: bonds 0.02 Å shorter moved one molecule's Hf 4f by 0.22 eV.", "substrate": {"about": "Its own lines are of a hole on one atom near the clean slab's middle, which is only 4 Å under its outermost atoms, moved by their initial-state shifts to the mean of that element's atoms there.", "binding_energy_eV": {"Ti 2p3/2": {"r²SCAN": 463.75, "HSE06": 464.07, "PBEsol": 463.3}, "O 1s": {"r²SCAN": 536.06, "HSE06": 536.14, "PBEsol": 536.12}}, "standard_deviation_of_those_atoms'_levels_in_r²SCAN_eV": {"Ti": 0.2, "O": 0.26}, "electronic_permittivity_in_the_slab's_middle_in_r²SCAN": 6.1, "change_of_the_vacuum_level_from_the_clean_face's_in_r²SCAN_eV": 0.47}, "lines": [{"line": "Hf 4f7/2", "atom": "Hf1", "which_is": "Hf in Cl3Hf, bonded to 3 Cl, and to 3 O of the surface", "atoms_like_it_with_itself": 1, "bond_lengths_ang": {"Cl": [2.32, 2.49, 2.5], "surface O": [2.03, 2.04, 2.32]}, "height_over_the_clean_face's_outermost_heavy_atom_ang": 1.0, "binding_energy_eV": {"r²SCAN": 22.56, "HSE06": 22.61, "PBEsol": 22.11}, "shifts": [{"from": "free HfCl4's Hf bonded to 4 Cl", "eV": {"r²SCAN": -1.71, "HSE06": -1.65, "PBEsol": -1.78}, "initial-state_part_in_r²SCAN_eV": -0.3, "final-state_part_in_r²SCAN_eV": -1.41}], "in_r²SCAN": {"bader_charge_without_and_with_the_hole_e": [2.5, 2.57], "species'_gain_of_bader_electrons_with_the_hole": 0.46, "correction_for_the_hole's_images_already_included_eV": 2.91}}, {"line": "Cl 2p3/2", "atom": "Cl2", "which_is": "Cl in Cl3Hf, bonded to Hf, and to Ti of the surface", "atoms_like_it_with_itself": 2, "bond_lengths_ang": {"Hf": [2.49], "surface Ti": [2.6]}, "height_over_the_clean_face's_outermost_heavy_atom_ang": 1.2, "binding_energy_eV": {"r²SCAN": 204.35, "HSE06": 204.44, "PBEsol": 204.32}, "shifts": [{"from": "free HfCl4's Cl bonded to Hf", "eV": {"r²SCAN": -1.78, "HSE06": -1.71, "PBEsol": -1.82}, "initial-state_part_in_r²SCAN_eV": -0.27, "final-state_part_in_r²SCAN_eV": -1.51}], "in_r²SCAN": {"bader_charge_without_and_with_the_hole_e": [-0.64, 0.05], "species'_gain_of_bader_electrons_with_the_hole": 0.23, "range_of_the_like_atoms'_initial-state_shifts_from_this_one_eV": [0.0, 0.06], "correction_for_the_hole's_images_already_included_eV": 2.89}}, {"line": "Cl 2p3/2", "atom": "Cl3", "which_is": "Cl, bonded to Ti of the surface", "atoms_like_it_with_itself": 1, "bond_lengths_ang": {"surface Ti": [2.21]}, "height_over_the_clean_face's_outermost_heavy_atom_ang": 1.3, "binding_energy_eV": {"r²SCAN": 203.92, "HSE06": 204.01, "PBEsol": 203.91}, "shifts": [{"from": "free HfCl4's Cl bonded to Hf", "eV": {"r²SCAN": -2.21, "HSE06": -2.14, "PBEsol": -2.23}, "initial-state_part_in_r²SCAN_eV": -0.42, "final-state_part_in_r²SCAN_eV": -1.79}], "in_r²SCAN": {"bader_charge_without_and_with_the_hole_e": [-0.5, 0.11], "species'_gain_of_bader_electrons_with_the_hole": 0.33, "correction_for_the_hole's_images_already_included_eV": 2.81}}, {"line": "Cl 2p3/2", "atom": "Cl4", "which_is": "Cl in Cl3Hf, bonded to Hf", "atoms_like_it_with_itself": 1, "bond_lengths_ang": {"Hf": [2.32]}, "height_over_the_clean_face's_outermost_heavy_atom_ang": 3.2, "binding_energy_eV": {"r²SCAN": 204.31, "HSE06": 204.38, "PBEsol": 204.31}, "shifts": [{"from": "free HfCl4's Cl bonded to Hf", "eV": {"r²SCAN": -1.81, "HSE06": -1.77, "PBEsol": -1.83}, "initial-state_part_in_r²SCAN_eV": -0.59, "final-state_part_in_r²SCAN_eV": -1.22}], "in_r²SCAN": {"bader_charge_without_and_with_the_hole_e": [-0.59, 0.12], "species'_gain_of_bader_electrons_with_the_hole": 0.28, "correction_for_the_hole's_images_already_included_eV": 3.21}}, {"line": "Ti 2p3/2", "atom": "Ti5", "which_is": "surface Ti bonded to 5 O, and to Cl of the species", "atoms_like_it_with_itself": 3, "bond_lengths_ang": {"O": [1.86, 1.92, 1.95, 1.95, 1.99], "species Cl": [2.6]}, "height_over_the_clean_face's_outermost_heavy_atom_ang": -1.4, "doubt": "Its energy was slow to settle, probably as electrons drifted into a level that the hole pulls down. So every functional's value may include some or all of that transfer, and a measured line may be split, or lie higher. ", "binding_energy_eV": {"r²SCAN": 463.89, "HSE06": 464.24, "PBEsol": 463.41}, "shifts": [{"from": "the substrate's own line", "eV": {"r²SCAN": 0.14, "HSE06": 0.17, "PBEsol": 0.11}, "initial-state_part_in_r²SCAN_eV": 0.17, "final-state_part_in_r²SCAN_eV": -0.03}], "in_r²SCAN": {"bader_charge_without_and_with_the_hole_e": [2.3, 2.08], "range_of_the_like_atoms'_initial-state_shifts_from_this_one_eV": [-0.04, 0.05], "correction_for_the_hole's_images_already_included_eV": 2.62}}, {"line": "O 1s", "atom": "O6", "which_is": "surface O bonded to 3 Ti, and to Hf of the species", "atoms_like_it_with_itself": 1, "bond_lengths_ang": {"Ti": [1.98, 1.99, 2.19], "species Hf": [2.32]}, "height_over_the_clean_face's_outermost_heavy_atom_ang": -1.1, "binding_energy_eV": {"r²SCAN": 536.23, "HSE06": 536.36, "PBEsol": 536.27}, "shifts": [{"from": "the substrate's own line", "eV": {"r²SCAN": 0.18, "HSE06": 0.21, "PBEsol": 0.15}, "initial-state_part_in_r²SCAN_eV": 0.03, "final-state_part_in_r²SCAN_eV": 0.15}], "in_r²SCAN": {"bader_charge_without_and_with_the_hole_e": [-1.25, -0.81], "correction_for_the_hole's_images_already_included_eV": 2.66}}, {"line": "O 1s", "atom": "O7", "which_is": "surface O bonded to 2 Ti, and to Hf of the species", "atoms_like_it_with_itself": 2, "bond_lengths_ang": {"Ti": [1.94, 2.05], "species Hf": [2.03]}, "height_over_the_clean_face's_outermost_heavy_atom_ang": 0.0, "binding_energy_eV": {"r²SCAN": 535.94, "HSE06": 536.02, "PBEsol": 536.01}, "shifts": [{"from": "the substrate's own line", "eV": {"r²SCAN": -0.12, "HSE06": -0.12, "PBEsol": -0.11}, "initial-state_part_in_r²SCAN_eV": -0.35, "final-state_part_in_r²SCAN_eV": 0.23}], "in_r²SCAN": {"bader_charge_without_and_with_the_hole_e": [-1.2, -0.76], "correction_for_the_hole's_images_already_included_eV": 2.72}}], "agreement_of_the_functionals": {"shifts_whose_sign_they_agree_on": 7, "shifts_whose_sign_they_disagree_on": 0, "their_mean_span": "0.07 eV, or 6% of the shifts' mean size"}, "clean_face's_top_atoms'_binding_energies_in_r²SCAN_eV": ["O bonded to 2 Ti, 0.0 Å deep: 535.33", "Ti bonded to 6 O, 1.1 Å deep: 463.20", "O bonded to 3 Ti, 1.1 Å deep: 536.12", "Ti bonded to 5 O, 1.4 Å deep: 463.79", "O bonded to 3 Ti, 2.6 Å deep: 535.43"], "structure": {"about": "In Å, with z along the outward normal. The atoms with lines are numbered, and the rest of the species and the slab's nearest atoms follow.", "cell_ang": [[10.972, 0.0, 0.0], [3.312, 10.46, 0.0], [0.0, 0.0, 24.0]], "atoms": ["Hf1 0.00 0.00 0.00", "Cl2 2.43 -0.52 0.18", "Cl3 -3.73 2.69 0.22", "Cl4 -0.57 0.76 2.11", "Ti5 2.44 -0.78 -2.40", "O6 0.47 -0.65 -2.17", "O7 0.45 1.67 -1.07", "Cl -0.24 -2.48 0.18", "O 2.40 -0.78 -4.26", "O 4.36 -0.90 -2.22", "Ti 1.72 2.71 -2.12", "O 2.90 1.11 -2.29", "O 1.94 -2.66 -2.25", "Ti 0.03 -2.57 -2.38", "O -1.73 0.07 -1.08", "Ti -0.80 1.08 -2.59", "Ti -3.85 2.71 -1.99", "O 0.51 1.85 -3.65", "O -1.87 2.59 -2.29", "O 0.01 -2.52 -4.26", "O 0.46 4.29 -2.17", "O -1.91 0.07 -3.65", "Ti 4.81 0.95 -2.54", "O -1.94 -2.43 -2.29", "O 2.86 3.55 -1.05", "O -3.32 4.58 -2.20", "O -0.46 -4.43 -2.22", "O -4.25 0.82 -2.21", "O -5.74 2.81 -2.20", "O 4.35 -3.40 -3.60", "O 4.31 -3.39 -1.06", "O 4.80 0.95 -4.32"]}, "run_times": ["the ground state of a slab in VASP, in PBEsol and then r²SCAN, with its answer to a field (131 atoms): 1,273 s on 16 vCPUs (Intel Xeon).", "the ground state of a slab in VASP, in PBEsol and then r²SCAN and then HSE06 (131 atoms): 4,456 s on 16 vCPUs (AMD EPYC).", "a core hole of a slab in VASP, in PBEsol and then r²SCAN, 7 runs (131 atoms): 676 to 1,178 s each on 16 vCPUs (AMD EPYC).", "a core hole of a slab in VASP, in PBEsol and then r²SCAN and then HSE06, 7 runs (131 atoms): 2,480 to 4,813 s each on 16 vCPUs (AMD EPYC, Intel Xeon)."]}